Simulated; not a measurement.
{"formula": "Co2Sb3", "space_group": "R-3c", "property": "magnetic ground state among collinear orders", "method": {"name": "r²SCAN", "program": "dft", "known_error": "On metals of V to Ni other than oxides and halides in our tests, it told rightly whether a magnet has a net moment or is an antiferromagnet in 82 of 96, made strong magnets' net moments 14% too large on average, and gave moments to 13 of 22 that have no magnetic order. Its competing phases and elements may have used any of our builds. Put on one zero, their energies agreed within 0.13 meV per atom in nine of ten, but about one magnetic run in fifty ended in another state."}, "notes": ["The moments are spins alone, and a site's is that within a sphere whose radius is about 0.4 of its atom's shortest bond.", "The values with spin–orbit coupling rest on a further run, with no atom moved and the spins started along c. All the others leave it out.", "The polarisation is averaged over about 0.1 eV.", "Moments that are too large can reverse the polarisation's sign, as they do in iron.", "r²SCAN puts the magnetic metals Cr, Fe and Co too low in energy beside many of their compounds, so one that has been made can seem unstable, most of all where that element is among its competing phases.", "In our tests r²SCAN made most magnetic metals' net moments too large, a few by over half. A weak moment can be several times too large, and even a large one may not be real."], "caution": "Some of these results are doubtful; see the notes after them.", "values": {"magnetic_order": "ferromagnetic", "kind_of_order_is_decided_in_this_method": true, "net_moment_μB_per_formula_unit": 0.72, "magnetisation_T": 0.088, "site_moments_μB": {"Co": 0.37}, "spin_polarisation_at_fermi_level_percent": 4, "with_spin_orbit": {"sizes_of_spin_moments_μB": {"Co": 0.4}, "net_spin_moment_μB_per_formula_unit": 0.77}, "without_it_on_the_same_k_points": {"sizes_of_spin_moments_μB": {"Co": 0.4}, "net_spin_moment_μB_per_formula_unit": 0.79}, "list_of_orders": [{"order": "parallel spins", "energy_meV_per_magnetic_atom": 0}, {"order": "no moments", "energy_meV_per_magnetic_atom": 10.2}]}, "structure": {"cell": {"a": 6.489, "c": 15.726}, "sites": [["Co", "12c", 0, 0, 0.1662], ["Sb", "18e", 0.3395, 0, 0.25]], "relaxed_in": "r²SCAN", "starting_structure": "a calculated one from the Open Quantum Materials Database"}, "ground_state": {"method": "r²SCAN", "program": "dft", "energy_above_hull_meV_per_atom": 97}, "notes_on_the_results": {"notes": ["By their coarse meshes of k-points, the list's energies can be several meV off.", "DFT often gives a metal weak moments that the real one lacks, so this one's may not be real.", "This is the lowest state found from ten collinear starts. The list's distances and energies, per Co, are from rougher runs with fewer k-points, on the structure relaxed from parallel spins. With the full k-points, and relaxed only where that promised a gain, the best other state lies 9.9 meV per Co higher."]}}